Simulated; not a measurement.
{"formula": "Sr3HoRhO6", "space_group": "R-3c", "property": "band gap under pressure", "method": {"name": "r²SCAN, from cells of slightly less and more volume with the shape and atoms relaxed, at 0 K", "program": "our DFT code", "known_error": "In our tests of r²SCAN on nine mostly stiff crystals without moments, the gap's dE/d ln V was on average 1.0 eV from the measured one and its dE/dP 7 meV per GPa, though a soft crystal's error per GPa can be many times that; none of those tests used our PAW files with 4f in the core."}, "notes": ["With 4f held in the core, the band edges are those of the other electrons, and the real crystal may have a 4f level between them.", "The remaining notes are on the crystal's structure and ground state.", "Ho is calculated as trivalent, with its 4f electrons held in the core, so their moment and levels are left out. Its PAW file is pslibrary's, regenerated with an added f projector that was set by agreement with VASP.", "The gap in r²SCAN is usually too narrow, but the 4f levels that are left out, above all Pr's and Tb's, can really lie inside a wide gap, and make the real one narrower still."], "values": {"gap_slope_with_pressure_meV_per_GPa": 14.9, "gap_slope_with_log_volume_eV": -1.77, "least_direct_gap_slope_with_log_volume_eV": -2.05, "hydrostatic_bulk_modulus_GPa": 118}, "structure": {"cell": {"a": 9.77, "c": 11.289}, "sites": [["Sr", "18e", 0.3694, 0, 0.25], ["Ho", "6a", 0, 0, 0.25], ["Rh", "6b", 0, 0, 0], ["O", "36f", 0.022, 0.1782, 0.387]], "relaxed_in": "r²SCAN", "starting_structure": "a calculated one from the Materials Project"}, "ground_state": {"method": "r²SCAN", "program": "our DFT code", "energy_above_hull_meV_per_atom": 0, "band_gap_eV": 2.65, "magnetic_order_without_4f_moments": "none"}, "notes_on_the_results": {"notes": ["With 2% less and more volume (steps of 0.02 in ln V), and the shape and atoms relaxed, the pressure changes by +2.47 and −2.26 GPa, which is a bulk modulus of 118 GPa. Each 1% of volume changes a by 0.38% and c by 0.24%.", "The r²SCAN gap changes by +35 meV when squeezed and by −36 meV when stretched, so dE/d ln V is −1.77 eV and dE/dP is 14.9 meV per GPa.", "The least direct gap changes by +40 meV when squeezed and by −42 meV when stretched, so its dE/d ln V is −2.05 eV and its dE/dP is 17.3 meV per GPa."]}, "run_times": {"this_property": ["Our DFT code, r²SCAN relaxation in a fixed cell, 5 runs (22 atoms, 128 k-points): from 13 s (2 steps) to 18 s (3 steps) on 16 vCPUs (AMD EPYC), summing to 78 s.", "Our DFT code, r²SCAN single point with band energies, 3 runs (22 atoms, 32 k-points, bands at 26 k-points): 20 to 22 s each on 4 vCPUs (AMD EPYC), summing to 63 s.", "Together these used 25 vCPU-minutes."]}}